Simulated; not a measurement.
{"formula": "Ag3In(PO4)2", "space_group": "C2/m", "property": "phonon spectrum", "method": {"name": "harmonic phonons by finite displacements in r²SCAN", "program": "Our DFT code for the forces and phonopy 4.13 for the interpolation, with our own scripts for the force constants and sums", "known_error": "In our tests of r²SCAN, 11 of 136 crystals with a measured structure had an imaginary mode, and in 7 crystals whose lowest mode was at 20i to 73i cm⁻¹, VASP's lay within 9 cm⁻¹ of it."}, "notes": ["The force constants are from frozen waves at 9 distinct wavevectors, on a superlattice that is at least 11 Å across.", "The LO–TO splitting is from Born charges and ε∞ found by perturbation theory in our DFT code with r²SCAN.", "The optical frequencies at Γ are without the shift of the longitudinal modes.", "The zone's boundary is listed only where a wave doubles the cell.", "The dispersion's lines are in the reciprocal axes of the conventional cell, and run from Γ up to the wave that doubles the primitive cell. A point with * is interpolated, which is least sure for the lowest branches, and can make a real mode imaginary. At ζ = 0 the longitudinal modes have their shift for that direction.", "A negative frequency is an imaginary one.", "Wavevectors q are in the reciprocal axes of the conventional cell.", "The remaining notes are on the crystal's structure and ground state.", "r²SCAN puts Cu's and Ag's filled d levels too high, so such a compound's gap is typically 0.8 to 1.5 eV too narrow, and can close."], "caution": "Some of these results are doubtful; see the notes after them.", "values": {"has_imaginary_modes": true, "most_imaginary_frequency_cm-1": -74, "most_imaginary_at": "q = (1/2, 0, 1/4)", "highest_frequency_cm-1": 1148, "optical_frequencies_at_gamma_cm-1": [-57, -23, 33, 47, 52, 55, 63, 72, 92, 115, 161, 167, 180, 189, 204, 214, 232, 242, 250, 309, 331, 426, 427, 427, 449, 510, 513, 535, 542, 601, 602, 930, 950, 952, 961, 1001, 1004, 1072, 1087], "highest_longitudinal_frequency_at_gamma_cm-1": 1148, "frequencies_at_zone_boundary_cm-1": {"q = (0, 0, 1/2)": [-74, 23, 24, 34, 39, 52, 54, 55, 68, 77, 86, 109, 112, 126, 154, 162, 204, 210, 234, 241, 250, 251, 326, 333, 425, 428, 432, 443, 510, 513, 536, 545, 606, 621, 930, 952, 952, 960, 1006, 1016, 1096, 1123], "q = (1, 0, 0)": [-72, -3, 36, 38, 44, 45, 51, 58, 78, 90, 101, 126, 130, 138, 171, 188, 191, 199, 222, 241, 254, 271, 273, 313, 402, 432, 452, 455, 501, 519, 536, 558, 602, 608, 933, 953, 955, 961, 1022, 1028, 1089, 1120], "q = (1/2, 1/2, 0)": [-38, 27, 33, 38, 50, 54, 64, 73, 84, 91, 115, 123, 140, 161, 162, 191, 197, 201, 228, 240, 253, 267, 279, 321, 426, 430, 437, 447, 518, 521, 531, 554, 596, 607, 941, 948, 965, 979, 1011, 1028, 1073, 1108], "q = (1, 0, 1/2)": [-32, 12, 19, 35, 45, 50, 54, 55, 74, 76, 89, 116, 130, 144, 158, 193, 196, 196, 210, 252, 253, 259, 287, 309, 404, 440, 447, 451, 502, 519, 535, 558, 596, 616, 933, 955, 955, 958, 1015, 1040, 1089, 1115], "q = (1/2, 1/2, 1/2)": [-20, 17, 31, 39, 53, 54, 63, 65, 90, 98, 108, 109, 131, 165, 165, 188, 201, 210, 234, 241, 248, 257, 277, 320, 429, 436, 437, 443, 515, 521, 531, 552, 601, 605, 941, 947, 966, 983, 1004, 1024, 1076, 1112]}, "dispersion_cm-1": {"(ζ, 0, 0)": {"ζ = 0": [-57, -23, 0, 0, 0, 33, 52, 55, 55, 63, 72, 92, 115, 161, 168, 180, 189, 205, 214, 232, 242, 303, 312, 331, 426, 427, 427, 450, 510, 513, 542, 556, 602, 604, 930, 952, 957, 961, 1004, 1027, 1087, 1123], "ζ = 1/2*": [-65, 19, 21, 36, 39, 53, 54, 60, 71, 82, 86, 107, 128, 135, 152, 191, 193, 199, 217, 251, 251, 279, 286, 329, 409, 439, 443, 445, 505, 517, 536, 560, 600, 609, 932, 954, 955, 962, 1017, 1027, 1083, 1125], "ζ = 1": [-72, -3, 36, 38, 44, 45, 51, 58, 78, 90, 101, 126, 130, 138, 171, 188, 191, 199, 222, 241, 254, 271, 273, 313, 402, 432, 452, 455, 501, 519, 536, 558, 602, 608, 933, 953, 955, 961, 1022, 1028, 1089, 1120]}, "(0, ζ, 0)": {"ζ = 0": [-57, -12, 0, 0, 0, 33, 47, 52, 60, 72, 77, 92, 115, 167, 180, 183, 189, 204, 214, 242, 249, 279, 309, 331, 426, 427, 431, 449, 513, 522, 535, 542, 601, 602, 930, 950, 961, 1001, 1004, 1044, 1072, 1087], "ζ = 1/2*": [-31, 21, 28, 36, 47, 54, 57, 77, 89, 99, 115, 122, 133, 145, 189, 191, 200, 209, 230, 243, 250, 254, 299, 300, 425, 426, 444, 446, 519, 520, 531, 554, 601, 601, 942, 947, 965, 990, 1007, 1030, 1075, 1101], "ζ = 1": [-72, -3, 36, 38, 44, 45, 51, 58, 78, 90, 101, 126, 130, 138, 171, 188, 191, 199, 222, 241, 254, 271, 273, 313, 402, 432, 452, 455, 501, 519, 536, 558, 602, 608, 933, 953, 955, 961, 1022, 1028, 1089, 1120]}, "(0, 0, ζ)": {"ζ = 0": [-57, -23, 0, 0, 0, 33, 50, 52, 55, 63, 83, 92, 115, 161, 171, 180, 189, 214, 232, 238, 242, 252, 327, 331, 426, 427, 427, 449, 510, 513, 537, 542, 602, 623, 930, 951, 952, 961, 1004, 1022, 1087, 1128], "ζ = 1/4*": [-68, 12, 16, 32, 34, 44, 51, 55, 58, 72, 84, 90, 116, 150, 161, 168, 198, 215, 234, 236, 246, 251, 326, 332, 426, 428, 429, 447, 510, 513, 536, 544, 604, 622, 930, 952, 952, 960, 1004, 1020, 1091, 1126], "ζ = 1/2": [-74, 23, 24, 34, 39, 52, 54, 55, 68, 77, 86, 109, 112, 126, 154, 162, 204, 210, 234, 241, 250, 251, 326, 333, 425, 428, 432, 443, 510, 513, 536, 545, 606, 621, 930, 952, 952, 960, 1006, 1016, 1096, 1123]}}, "density_of_states": {"bin_width_cm-1": 100, "percent_of_modes": [23, 15, 14, 3, 10, 11, 4, 0, 0, 10, 7, 2], "percent_imaginary": 2.3}, "mean_frequency_cm-1": null, "zero_point_energy_meV_per_atom": null, "vibrational_entropy_J_per_K_mol_atoms": null, "isochoric_heat_capacity_J_per_K_mol_atoms": null}, "structure": {"cell": {"a": 8.731, "b": 5.52, "c": 7.36, "beta": 94.56}, "sites": [["Ag", "2a", 0, 0, 0], ["Ag", "4i", 0.338, 0, 0.83], ["In", "2c", 0, 0, 0.5], ["P", "4i", 0.3385, 0, 0.2926], ["O", "4i", 0.2383, 0, 0.4528], ["O", "4i", 0.2415, 0, 0.1089], ["O", "8j", 0.0545, 0.274, 0.7032]], "relaxed_in": "r²SCAN", "starting_structure": "a calculated one from the Materials Project"}, "ground_state": {"method": "r²SCAN", "program": "our DFT code", "energy_above_hull_meV_per_atom": 5, "magnetic_order": "none"}, "notes_on_the_results": {"notes": ["There are imaginary modes at 9 of the 9 wavevectors that were calculated. The lowest calculated mode is 74i cm⁻¹ at q = (1/2, 0, 1/4). It has 93% of its kinetic energy on O. O moves furthest. So the crystal would distort at 0 K, unless zero-point motion prevents it. Heat can make such a structure stable, which harmonic phonons can't show.", "The sums over the modes don't count as values, since they need every mode to be real. With every imaginary mode, which is 2.3% of all, taken as a real one of the same size, the sums over the zone give a mean frequency of 392 cm⁻¹, a zero-point energy of 72.9 meV per atom, and at 298 K an entropy of 26.5 and a heat capacity of 18.1 J/(K·mol of atoms). The lowest gap in the spectrum runs from 333 to 402 cm⁻¹."]}, "run_times": {"this_property": ["Our DFT code, r²SCAN single point (14 atoms, 160 k-points): 22 s on 4 vCPUs (AMD EPYC).", "Our DFT code, r²SCAN single point, 165 runs: from 9 s (14 atoms, 160 k-points) to 71 s (56 atoms, 40 k-points) on 16 vCPUs (AMD EPYC), summing to 84 min.", "Our DFT code, r²SCAN DFPT permittivity and Born charges with their ground state (14 atoms, 84 k-points, further k-points of its own for the field's response): 68 s on 4 vCPUs (AMD EPYC).", "phonopy, phonon spectrum and thermal properties from given force constants (14 atoms): 4 s on 4 vCPUs (AMD EPYC).", "phonopy, phonon density of states from given force constants (14 atoms): 2 s on 4 vCPUs (AMD EPYC).", "phonopy, phonon dispersion from given force constants (14 atoms): 2 s on 4 vCPUs (AMD EPYC).", "Together these used 22 vCPU-hours."]}}